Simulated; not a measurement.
{"material": "amorphous SiO₂/largely crystalline HfO₂ with an oxide layer of 50% La and 50% Zr", "family": "dipole layers between amorphous silica and largely crystalline hafnia", "design": {"dopant": "Zr", "codopant": "La", "share": 50}, "added_cations_1e14_per_cm2": {"La": 3.63, "Zr": 3.63}, "method": "Learned potentials made this structure. NEP89 quenched the two films, and PET-MAD relaxed them, and then, with every mass set to 25 u, melted the middle of the stack at 5000 K, held it at 3200 K for 4.5 ps, cooled it to 1400 K in 9 ps and then to 100 K, and relaxed it. r²SCAN at 500 eV (PAW, Γ point, dipole correction) then relaxed it for up to 12 steps, towards 0.12 eV/Å. Atoms tagged 0 stayed where the potentials put them, and those tagged 2 moved as one body. The undoped stacks' and crystalline oxides' values were calculated beforehand in the DFT code, with the same PAW files. A threshold shift is the vacuum step of a blank, which is the same stack with a layer of HfO₂, less this stack's.", "check_against_measurements": "This method missed its check: for six elements, differences between mean shifts were 0.32 V off, where 0.25 was allowed and predicting no change gives 0.44. That supports a large change's direction, and not its size. The other quantities are unchecked. No measured shift was compared for Zr.", "limits": "There is no silicon channel, gate metal or fixed charge, and the layer was put at the interface by hand. The potentials have no explicit long-range electrostatics. PET-MAD's energies favour large dipoles more than r²SCAN's do, so it probably exaggerates differences between layers. The slab's free faces can set its gap. The melt's height is fixed by an assumed volume for each oxide, which the added thickness mostly repeats.", "note": "This is one small glass. Its step scatters from glass to glass by 0.6 to 1.2 V, depending on the layer, so only the mean of many is a prediction. A state's shares are as the DFT code divides it among the atoms, and another division would give other shares.", "zero_of_the_shifts": "The blank only adds HfO₂ to HfO₂, which should shift nothing, yet its vacuum step lies 0.26 ± 0.05 V from that of the stack with no layer, for an unknown cause. So the zero of these shifts is unsure by about that much, and those from the blank were mostly more negative than the measured ones.", "threshold_shift_of_all_cells_V": {"mean": -0.437, "standard_error": 0.067, "cells": 128, "mean_from_the_stack_with_no_layer": -0.173}, "r2SCAN": {"vacuum_step_hafnia_less_silica_eV": -1.421, "slab_gap_eV": 3.895, "highest_filled_state_shares": {"O": 0.95, "Si": 0.03, "Hf": 0.01, "La": 0.01, "Zr": 0.01}, "lowest_empty_state_shares": {"O": 0.32, "Si": 0.02, "Hf": 0.02, "La": 0.14, "Zr": 0.49}, "threshold_shift_V": 0.445, "largest_force_left_eV_per_angstrom": 0.656, "dopants": {"La": {"effective_coordination_number": 4.37, "oxygen_bond_angstrom": 2.395, "share_of_its_oxygens_on_Si": 0.39, "share_of_its_oxygens_on_Hf": 0.39}, "Zr": {"effective_coordination_number": 5.61, "oxygen_bond_angstrom": 2.096, "share_of_its_oxygens_on_Si": 0.41, "share_of_its_oxygens_on_Hf": 0.45}}, "Si_O_Si_bridges": 41, "oxygens_on_one_Si": 14, "O_O_bonds": 0}, "structure_from_the_learned_potentials": {"cell_angstrom": [10.5, 10.5, 29.0], "elements": "O O O O O O Si O Si Si Si O O O O O Si Si Si O O O O O O Si Si Si O O O Si O O O O Si O O O O Si O O O O Si Si O O Si Si O O Si O O O O O Si Si Si Si O O O Si O O O Si O O Hf O O Hf O Hf O O O Hf O Hf O O O O Hf O Hf Hf Hf Hf O O O O O O Hf O O O Hf O Hf O O O O Hf O O Hf Hf O O O Hf O O Hf O Hf O O O Hf Hf O O O Hf Hf O O O O Hf O O La O O O O O La O O O O Zr O Zr O La La Zr O Zr O O", "tags": "1011100110110100010100100110001000010111100100001000111100111110010101012111221222212211122121112112112221111211222212122112211221112212211122211111111111111111111111", "positions_angstrom": [[7.909, 2.476, 9.914], [5.072, 6.774, 6.318], [4.458, 7.017, 9.762], [4.515, 4.903, 16.316], [0.422, 9.032, 12.299], [7.881, 7.636, 5.981], [1.552, 8.604, 6.324], [6.066, 8.752, 10.547], [3.246, 5.906, 9.534], [4.148, 9.952, 6.156], [6.87, 10.088, 10.859], [1.627, 6.315, 9.515], [2.979, 3.093, 6.225], [3.648, 2.542, 12.048], [3.766, 5.393, 8.048], [9.77, 1.144, 8.413], [4.413, 2.364, 6.457], [7.491, 9.931, 16.744], [8.202, 1.289, 8.817], [3.436, 4.808, 10.718], [1.189, 4.68, 7.807], [5.832, 3.13, 6.149], [4.066, 0.086, 12.94], [2.469, 7.542, 7.188], [9.342, 5.638, 5.26], [10.12, 7.641, 12.557], [3.399, 0.951, 11.767], [9.357, 4.074, 5.707], [6.7, 7.83, 8.173], [0.802, 9.751, 7.187], [9.187, 7.327, 11.257], [0.252, 5.694, 8.668], [4.373, 0.968, 5.609], [9.897, 6.681, 7.668], [2.63, 5.498, 5.725], [7.073, 6.262, 10.168], [3.447, 0.871, 8.61], [7.495, 2.26, 12.622], [0.563, 10.058, 9.906], [5.787, 3.637, 11.051], [8.5, 4.83, 11.981], [7.42, 2.819, 6.429], [1.883, 1.278, 8.427], [6.187, 3.192, 18.025], [0.444, 3.66, 5.619], [4.423, 2.023, 8.045], [1.805, 4.212, 6.35], [0.62, 0.262, 8.426], [7.506, 9.953, 12.339], [3.784, 10.035, 7.749], [9.432, 7.019, 6.128], [6.34, 7.835, 6.595], [6.022, 0.991, 10.917], [9.667, 5.202, 9.752], [6.047, 7.42, 9.637], [0.758, 6.44, 12.614], [8.34, 2.939, 5.021], [7.462, 1.465, 7.362], [5.195, 7.761, 14.367], [3.64, 0.577, 10.187], [4.355, 3.968, 11.765], [8.543, 5.899, 10.795], [1.159, 5.635, 13.983], [3.541, 6.37, 6.773], [8.438, 3.956, 7.105], [7.846, 10.386, 9.57], [2.795, 9.296, 5.451], [6.799, 2.402, 11.14], [5.598, 9.187, 6.031], [9.818, 0.897, 12.062], [0.24, 7.899, 5.584], [0.509, 10.417, 11.493], [7.784, 3.085, 21.961], [3.684, 4.81, 20.293], [2.119, 6.473, 19.996], [8.893, 8.456, 20.285], [7.783, 10.086, 21.962], [3.945, 1.331, 22.458], [9.073, 5.008, 16.912], [1.28, 6.58, 23.553], [7.828, 1.333, 23.918], [10.312, 6.582, 22.16], [10.311, 3.082, 22.162], [7.514, 3.137, 19.727], [2.575, 4.831, 23.93], [1.28, 3.08, 23.554], [1.107, 1.288, 20.249], [3.303, 6.514, 18.366], [0.194, 7.856, 16.54], [7.827, 4.832, 23.916], [6.535, 3.08, 23.548], [3.636, 8.277, 20.266], [9.197, 4.831, 22.446], [2.312, 2.993, 19.892], [10.193, 1.255, 18.787], [7.444, 10.084, 19.922], [0.134, 1.33, 23.974], [1.125, 8.34, 20.096], [8.882, 1.27, 20.329], [5.388, 1.33, 23.979], [0.915, 2.746, 18.214], [8.56, 10.213, 18.055], [1.281, 10.08, 23.554], [0.133, 4.832, 23.976], [2.534, 6.584, 21.972], [6.378, 1.264, 19.671], [10.377, 4.561, 18.339], [8.917, 4.806, 20.024], [4.77, 1.392, 18.258], [10.31, 10.08, 22.163], [1.146, 4.65, 20.078], [1.585, 4.088, 13.705], [5.058, 10.08, 22.166], [6.534, 6.579, 23.547], [2.575, 1.334, 23.931], [5.387, 8.329, 23.979], [4.613, 8.274, 18.432], [9.198, 1.331, 22.446], [3.688, 1.408, 20.285], [2.532, 3.085, 21.971], [7.785, 6.584, 21.961], [7.439, 6.674, 19.685], [1.533, 4.873, 16.949], [2.575, 8.333, 23.928], [3.947, 8.33, 22.457], [6.021, 9.946, 17.508], [10.155, 8.312, 18.569], [5.387, 4.83, 23.979], [7.827, 8.332, 23.916], [10.259, 5.544, 14.776], [2.242, 10.062, 19.905], [1.968, 6.865, 16.684], [0.133, 8.329, 23.976], [5.058, 3.08, 22.166], [0.626, 6.528, 18.567], [6.534, 10.079, 23.548], [9.198, 8.33, 22.446], [8.538, 7.153, 18.126], [3.662, 10.171, 18.486], [6.299, 8.475, 19.858], [5.059, 6.58, 22.165], [3.945, 4.83, 22.458], [2.532, 10.086, 21.972], [6.395, 4.849, 19.946], [10.109, 3.384, 12.538], [3.503, 8.282, 16.647], [0.731, 10.102, 18.334], [4.628, 4.727, 13.171], [9.353, 2.334, 14.471], [5.883, 6.634, 18.226], [4.545, 9.774, 14.996], [4.265, 1.45, 16.3], [2.377, 6.374, 14.784], [1.772, 0.823, 11.932], [8.861, 2.777, 18.201], [4.875, 4.849, 18.505], [7.206, 5.585, 15.107], [8.895, 6.829, 15.694], [7.768, 8.558, 16.022], [7.832, 3.402, 15.993], [2.836, 3.36, 15.84], [8.391, 0.731, 13.584], [9.268, 7.808, 13.906], [5.28, 5.908, 14.676], [7.51, 0.603, 15.585], [3.576, 3.103, 18.278]]}, "structure_after_r2SCAN": {"cell_angstrom": [10.5, 10.5, 29.0], "elements": "O O O O O O Si O Si Si Si O O O O O Si Si Si O O O O O O Si Si Si O O O Si O O O O Si O O O O Si O O O O Si Si O O Si Si O O Si O O O O O Si Si Si Si O O O Si O O O Si O O Hf O O Hf O Hf O O O Hf O Hf O O O O Hf O Hf Hf Hf Hf O O O O O O Hf O O O Hf O Hf O O O O Hf O O Hf Hf O O O Hf O O Hf O Hf O O O Hf Hf O O O Hf Hf O O O O Hf O O La O O O O O La O O O O Zr O Zr O La La Zr O Zr O O", "tags": "1011100110110100010100100110001000010111100100001000111100111110010101012111221222212211122121112112112221111211222212122112211221112212211122211111111111111111111111", "positions_angstrom": [[7.934, 2.531, 9.861], [5.072, 6.774, 6.318], [4.455, 7.043, 9.73], [4.751, 4.696, 15.918], [0.719, 9.057, 12.177], [7.881, 7.636, 5.981], [1.552, 8.604, 6.324], [5.978, 8.849, 10.463], [3.241, 5.948, 9.519], [4.148, 9.952, 6.156], [6.75, 10.18, 10.83], [1.619, 6.332, 9.481], [2.979, 3.093, 6.225], [3.686, 2.589, 11.961], [3.766, 5.393, 8.048], [9.77, 1.144, 8.413], [4.413, 2.364, 6.457], [7.675, 9.933, 16.305], [8.202, 1.289, 8.817], [3.418, 4.868, 10.716], [1.189, 4.68, 7.807], [5.832, 3.13, 6.149], [3.764, 0.128, 12.839], [2.469, 7.542, 7.188], [9.342, 5.638, 5.26], [10.336, 7.684, 12.248], [3.256, 1.055, 11.662], [9.357, 4.074, 5.707], [6.7, 7.83, 8.173], [0.802, 9.751, 7.187], [9.393, 7.425, 10.937], [0.252, 5.694, 8.668], [4.373, 0.968, 5.609], [9.897, 6.681, 7.668], [2.63, 5.498, 5.725], [7.096, 6.365, 10.218], [3.447, 0.871, 8.61], [7.481, 2.346, 12.495], [0.601, 9.95, 9.815], [5.79, 3.739, 10.92], [8.631, 5.006, 11.989], [7.42, 2.819, 6.429], [1.883, 1.278, 8.427], [6.342, 3.033, 17.5], [0.444, 3.66, 5.619], [4.423, 2.023, 8.045], [1.805, 4.212, 6.35], [0.62, 0.262, 8.426], [7.168, 10.082, 12.395], [3.784, 10.035, 7.749], [9.432, 7.019, 6.128], [6.34, 7.835, 6.595], [5.952, 1.105, 10.773], [9.653, 5.138, 9.711], [6.034, 7.469, 9.64], [0.931, 6.463, 12.219], [8.34, 2.939, 5.021], [7.462, 1.465, 7.362], [5.362, 7.787, 13.265], [3.607, 0.543, 10.165], [4.386, 4.026, 11.705], [8.6, 6.002, 10.739], [1.357, 5.594, 13.526], [3.541, 6.37, 6.773], [8.438, 3.956, 7.105], [7.834, 10.426, 9.618], [2.795, 9.296, 5.451], [6.768, 2.48, 11.037], [5.598, 9.187, 6.031], [9.694, 0.696, 11.809], [0.24, 7.899, 5.584], [0.541, 10.409, 11.359], [7.93, 2.95, 21.329], [3.778, 4.695, 19.672], [2.199, 6.321, 19.379], [9.045, 8.291, 19.671], [7.929, 9.951, 21.33], [4.091, 1.196, 21.826], [9.127, 4.924, 16.309], [1.426, 6.445, 22.921], [7.974, 1.198, 23.286], [10.458, 6.447, 21.527], [10.457, 2.947, 21.529], [7.683, 2.986, 19.139], [2.721, 4.696, 23.297], [1.426, 2.945, 22.922], [1.265, 1.176, 19.674], [3.404, 6.51, 17.777], [0.581, 7.979, 16.055], [7.973, 4.698, 23.284], [6.68, 2.945, 22.916], [3.823, 8.195, 19.669], [9.343, 4.696, 21.814], [2.44, 2.853, 19.254], [10.368, 1.156, 18.205], [7.592, 9.919, 19.312], [0.28, 1.196, 23.342], [1.304, 8.21, 19.469], [9.033, 1.14, 19.724], [5.534, 1.195, 23.347], [1.093, 2.601, 17.59], [8.818, 10.089, 17.506], [1.426, 9.945, 22.922], [0.279, 4.697, 23.343], [2.68, 6.449, 21.34], [6.539, 1.136, 19.147], [10.53, 4.404, 17.655], [9.061, 4.76, 19.38], [4.961, 1.218, 17.701], [10.456, 9.945, 21.531], [1.253, 4.485, 19.428], [1.53, 4.015, 13.22], [5.204, 9.946, 21.534], [6.68, 6.444, 22.915], [2.721, 1.199, 23.298], [5.533, 8.194, 23.347], [4.874, 8.107, 17.869], [9.344, 1.196, 21.814], [3.828, 1.183, 19.624], [2.678, 2.95, 21.339], [7.931, 6.45, 21.329], [7.667, 6.498, 19.066], [1.77, 4.721, 16.402], [2.721, 8.198, 23.296], [4.093, 8.195, 21.824], [6.285, 9.843, 17.172], [10.376, 8.258, 17.948], [5.533, 4.695, 23.347], [7.972, 8.197, 23.284], [10.685, 5.856, 14.592], [2.449, 9.933, 19.251], [2.112, 6.661, 16.1], [0.279, 8.194, 23.344], [5.204, 2.946, 21.534], [0.692, 6.374, 17.957], [6.68, 9.944, 22.916], [9.344, 8.196, 21.814], [8.673, 7.2, 17.405], [3.799, 9.927, 17.714], [6.468, 8.283, 19.305], [5.205, 6.445, 21.532], [4.091, 4.695, 21.826], [2.678, 9.952, 21.34], [6.557, 4.688, 19.408], [10.123, 3.308, 12.063], [4.28, 7.682, 15.786], [0.946, 10.041, 17.764], [4.686, 4.64, 13.16], [9.443, 2.371, 14.092], [6.085, 6.436, 17.696], [5.078, 9.656, 14.35], [4.624, 1.36, 15.718], [2.734, 6.173, 14.222], [1.599, 1.107, 11.69], [9.031, 2.697, 17.623], [5.025, 4.679, 17.97], [7.159, 5.846, 14.755], [8.924, 6.822, 15.239], [7.814, 8.708, 15.328], [7.659, 3.511, 15.445], [3.211, 3.201, 15.165], [8.45, 0.767, 13.415], [9.383, 7.83, 13.512], [5.162, 6.261, 14.404], [7.603, 0.76, 15.351], [3.752, 2.907, 17.699]]}, "run_times": ["melt and quench of 2 cells with the learned potential PET-MAD, 64 runs (166 atoms): 2,901 to 5,282 s each on 4 vCPUs (AMD EPYC, Intel Xeon).", "r²SCAN relaxation, 128 runs (166 atoms): 140 to 1,942 s each on 16 vCPUs (AMD EPYC, Intel Xeon).", "HSE06 single point, 4 runs (166 atoms): 425 to 568 s each on 16 vCPUs (AMD EPYC)."]}